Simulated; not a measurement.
{"formula": "Sr2ScSbO6", "space_group": "C2/m", "property": "elastic stiffness", "method": {"name": "r²SCAN, from the stresses under small strains with the atoms relaxed, at 0 K", "program": "dft", "known_error": "In our tests of r²SCAN on semiconductors and insulators without moments, the bulk modulus was typically 6% from the measured one (167 crystals), and the shear modulus 4%, mostly too high (57)."}, "notes": ["The values leave out spin–orbit coupling.", "The remaining notes are on the crystal's structure and ground state.", "The gap in r²SCAN is typically 20 to 30% too narrow, by our tests."], "caution": "Some of these results are doubtful; see the notes after them.", "structure": {"cell": {"a": 9.837, "b": 5.686, "c": 5.719, "beta": 125.42}, "sites": [["Sr", "4i", 0.2495, 0, 0.7449], ["Sc", "2a", 0, 0, 0], ["Sb", "2d", 0, 0.5, 0.5], ["O", "4i", 0.2569, 0, 0.1962], ["O", "8j", 0.0323, 0.2556, 0.2897]], "relaxed_in": "r²SCAN", "starting_structure": "a calculated one from the Open Quantum Materials Database"}, "values": {"bulk_modulus_GPa": null, "shear_modulus_GPa": null, "young_modulus_GPa": null, "poisson_ratio": null, "elastically_stable": null, "elastic_constants_GPa": null, "density_g_per_cm3": 5.58}, "measured": ["Measured on Sr2ScSbO6 (tetragonal): density 5.49 g/cm³."], "ground_state": {"method": "r²SCAN", "program": "dft", "energy_above_hull_meV_per_atom": 0, "magnetic_order": "none"}, "notes_on_the_results": {"notes": ["A strain of about 1% moves atoms by up to 0.32 Å, too far for the stresses to be taken as linear in it, so there are no reliable elastic constants. The crystal is very soft along that motion, or unstable. Atoms of the site O2, counting that element's sites in the structure's order, move furthest, one of them roughly along [110], under the strain ε₅ = +1.5%, ε₆ = −1.5% (x along a and y in the plane of a and b).", "A linear fit to the stresses all the same gives, in GPa, C₁₁ = 288, C₁₂ = 87.0, C₁₃ = 105, C₂₂ = 270, C₂₃ = 104, C₃₃ = 290, C₄₄ = 38.7, C₅₅ = 76.5, C₆₆ = 56.2, C₁₅ = −20.4, C₂₅ = −8.0, C₃₅ = 7.8, C₄₆ = 5.9 (atoms relaxed under strains of about 1%, x along a and y in the plane of a and b). Hill's mean of those gives a bulk modulus of 160 GPa and a shear modulus of 66.8 GPa. These numbers may be far off, and don't count as results."]}, "run_times": {"this_property": ["r²SCAN relaxation in a fixed cell for the elastic constants, 8 runs (10 atoms, 5×5×5 k-mesh): from 8 s (3 steps) to 21 s (12 steps) on 16 vCPUs (AMD EPYC), summing to 1.7 min."]}}